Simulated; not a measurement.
{"formula": "Ba2GaGe", "space_group": "P2_1/m", "property": "plasma frequency and Fermi velocity", "method": {"name": "r²SCAN", "program": "The DFT code and BoltzTraP2 26.3.1", "known_error": "In our tests on 28 metals, its plasma frequencies missed the measured ones by 13% in the median and were mostly too high, most of all in the magnets Fe and FeSn, at 1.7 and 2.6 times the measured."}, "notes": ["BoltzTraP2 interpolated the bands from 568 irreducible k-points. The sums over the Fermi surface are at 300 K, without spin–orbit coupling. The plasma frequency is Drude's, unscreened. All electrons are taken to have one mean free path λ, which isn't calculated. Correlations that make electrons heavier are left out.", "These are the figures of the magnetic order that is given, and can change much with that order."], "caution": "Some of these results are doubtful; see the notes after them.", "values": {"plasma_frequency_eV": 0.31, "rms_fermi_velocity_1e5_m_per_s": 1.66, "resistivity_times_mean_free_path_1e-16_ohm_m2": 920, "lowest_plasma_frequency_eV": 0.26, "highest_plasma_frequency_eV": 0.38, "resistivity_times_mean_free_path_along_best_axis_1e-16_ohm_m2": 709, "resistivity_times_mean_free_path_along_worst_axis_1e-16_ohm_m2": null}, "structure": {"cell": {"a": 6.769, "b": 4.377, "c": 9.774, "beta": 108.28}, "sites": [["Ba", "2e", 0.2052, 0.25, 0.4304], ["Ba", "2e", 0.7105, 0.25, 0.9305], ["Ga", "2e", 0.66, 0.25, 0.2789], ["Ge", "2e", 0.157, 0.25, 0.7822]], "relaxed_in": "r²SCAN", "starting_structure": "a calculated one from the Alexandria database"}, "ground_state": {"method": "r²SCAN", "program": "dft", "energy_above_hull_meV_per_atom": 32, "magnetic_order": "antiferromagnetic"}, "notes_on_the_results": {"notes": ["The plasma frequency is 0.38 eV along b, 0.29 at 15° from [101] and 0.26 at 7° from [10−1], with a root mean square of 0.31. On their own k-mesh, these sums have 0.047 states per eV and atom at the Fermi level.", "The resistivity times λ is 709 × 10⁻¹⁶ Ω m² along b, 997 at 23° from [101] and 1200 along [10−1], with a harmonic mean of 920. A product of over 999 isn't given as a value, since it is only rough, and the k-mesh's noise can make it far too low.", "In this method it has few carriers, whose number rests on a slight overlap of the bands, so these figures are only rough.", "The remaining notes are on the crystal's structure and ground state.", "Only some starts reach its moments, and DFT often gives such a metal moments that the real one lacks, so this one's may not be real."]}, "run_times": {"this_property": ["r²SCAN single point with band energies, 5 runs (8 atoms, 324 k-points, spin-polarised): from 35 s (bands at 88 k-points) to 68 s (bands at 568 k-points) on 16 vCPUs (AMD EPYC), summing to 4.3 min.", "BoltzTraP2, band interpolation and Boltzmann transport, 3 runs (8 atoms, 10 bands): from 2 s (88 irreducible k-points) to 3 s (568 irreducible k-points) on 4 vCPUs (AMD EPYC), summing to 8 s.", "Together these used 69 vCPU-minutes."]}}